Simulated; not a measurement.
{"formula": "SrWON2", "space_group": "P1", "property": "Seebeck coefficient against doping and temperature", "of": {"carriers": "holes"}, "method": {"name": "Boltzmann equation at a constant relaxation time, on r²SCAN's bands with spin–orbit coupling", "program": "The DFT code and BoltzTraP2 26.3.1", "known_error": "In our tests on 18 doped crystals with gaps under 1 eV in r²SCAN, it missed 76 measured coefficients by 24 μV/K in the median, and nine in ten by under 100. Our checks add no k-points between the lines that a note describes, so a value can occasionally be off by several times what they show, above all where many bands cross near an edge, as in a supercell."}, "notes": ["Each mass is that of one parabolic band with as many holes and the same conductivity or Seebeck coefficient. Those are of the holes alone, and count the undoped crystal's own among them.", "While one sign of carrier conducts, the coefficient depends on how the relaxation time changes with energy, and not on its length. The second set of values has scattering in proportion to the density of states, which in doped crystals missed measurements by more, nearly always falling short, and sometimes had the wrong sign.", "The highest power factor is sought among the dopings of 10¹⁷ to 10²¹ per cm³ that give the coefficient the carriers' own sign, and leave the Fermi level within 0.5 eV of the gap.", "Doping only moves the Fermi level in the static crystal's bands, which is crude at 10²¹ per cm³. Phonon drag and polarons are left out, and whether the crystal can be so doped or so heated isn't calculated."], "caution": "Some of these results are doubtful; see the notes after them.", "structure": {"cell": {"a": 5.613, "b": 5.664, "c": 9.802, "alpha": 74.53, "beta": 73.71, "gamma": 60.72}, "sites": [["Sr", "1a", 0, 0, 0], ["Sr", "1a", 0.2345, 0.2729, 0.2445], ["Sr", "1a", 0.4874, 0.5349, 0.4836], ["Sr", "1a", 0.7432, 0.7678, 0.7451], ["W", "1a", 0.1028, 0.1576, 0.6115], ["W", "1a", 0.386, 0.3946, 0.8575], ["W", "1a", 0.6352, 0.6164, 0.1075], ["W", "1a", 0.8409, 0.9211, 0.3731], ["O", "1a", 0.2469, 0.7507, 0.2658], ["O", "1a", 0.2693, 0.1867, 0.7797], ["O", "1a", 0.4949, 0.0039, 0.036], ["O", "1a", 0.773, 0.7159, 0.2675], ["N", "1a", 0.0091, 0.5044, 0.5214], ["N", "1a", 0.2609, 0.7146, 0.7431], ["N", "1a", 0.4762, 0.5272, 0.0013], ["N", "1a", 0.5114, 1.0057, 0.5053], ["N", "1a", 0.7396, 0.2472, 0.2466], ["N", "1a", 0.7596, 0.2258, 0.7665], ["N", "1a", 0.9836, 0.507, 1.0007], ["N", "1a", 0.9972, 0.029, 0.4967]], "relaxed_in": "r²SCAN", "starting_structure": "a calculated one from the Open Quantum Materials Database"}, "values": {"net_doping_per_cm3": [1e+18, 1e+19, 1e+20, 1e+21], "seebeck_coefficient_microvolt_per_K": {"300 K": [610, 412, 218, 52], "600 K": [671, 481, 284, 98], "900 K": [52, 478, 324, 136]}, "seebeck_coefficient_with_scattering_by_density_of_states_microvolt_per_K": {"300 K": [570, 374, 190, 34], "600 K": [635, 452, 256, 65], "900 K": [-155, 409, 289, 96]}, "seebeck_coefficient_by_axis_microvolt_per_K": {"best conducting": {"300 K": [610, 412, 218, 54], "600 K": [675, 482, 285, 102], "900 K": [70, 494, 326, 138]}, "second": {"300 K": [611, 413, 218, 45], "600 K": [672, 474, 276, 77], "900 K": [-429, 496, 305, 107]}, "third": {"300 K": [567, 370, 187, 197], "600 K": [533, 650, 468, 298], "900 K": [576, 156, 507, 293]}}, "conductivity_over_relaxation_time_1e18_per_ohm_m_s": {"300 K": [0.027, 0.27, 2.6, 23], "600 K": [0.025, 0.24, 2.4, 21], "900 K": [0.082, 0.23, 2.2, 19]}, "conductivity_over_relaxation_time_by_axis_1e18_per_ohm_m_s": {"best conducting": {"300 K": [0.044, 0.44, 4.4, 39], "600 K": [0.041, 0.41, 4.1, 36], "900 K": [0.12, 0.38, 3.7, 33]}, "second": {"300 K": [0.035, 0.35, 3.4, 30], "600 K": [0.031, 0.31, 3.1, 25], "900 K": [0.067, 0.27, 2.6, 21]}, "third": {"300 K": [0.00073, 0.0072, 0.061, 0.64], "600 K": [0.0012, 0.0099, 0.1, 2.1], "900 K": [0.057, 0.036, 0.23, 3.6]}}, "undoped_seebeck_coefficient_microvolt_per_K": {"600 K": -187, "900 K": -138}, "undoped_seebeck_coefficient_with_scattering_by_density_of_states_microvolt_per_K": {"600 K": -431, "900 K": -303}, "undoped_seebeck_coefficient_by_axis_microvolt_per_K": {"best conducting": {"600 K": -309, "900 K": -250}, "second": {"600 K": -541, "900 K": -340}, "third": {"600 K": 837, "900 K": 599}}, "undoped_conductivity_over_relaxation_time_1e18_per_ohm_m_s": {"600 K": 0.0033, "900 K": 0.085}, "undoped_conductivity_over_relaxation_time_by_axis_1e18_per_ohm_m_s": {"best conducting": {"600 K": 0.0048, "900 K": 0.13}, "second": {"600 K": 0.0033, "900 K": 0.083}, "third": {"600 K": 0.0017, "900 K": 0.042}}, "undoped_carriers_of_each_sign_per_cm3": {"600 K": 5.1e+16, "900 K": 1.5e+18}, "fermi_level_below_the_valence_band_top_eV": {"300 K": [-0.12, -0.06, 0.01, 0.15], "600 K": [-0.29, -0.17, -0.04, 0.14], "900 K": [-0.43, -0.3, -0.12, 0.11]}, "conductivity_mass_in_electron_masses": {"300 K": [1.1, 1.1, 1.1, 1.2], "600 K": [1.2, 1.2, 1.2, 1.3], "900 K": [1.3, 1.3, 1.3, 1.5]}, "seebeck_mass_in_electron_masses": {"300 K": [2.5, 2.5, 2.4, 1.7], "600 K": [2.1, 2.1, 2.1, 1.8], "900 K": [1.9, 1.9, 1.9, 1.8]}, "highest_power_factor_over_relaxation_time_1e10_W_per_m_K2_s": {"300 K": 14, "600 K": 26, "900 K": 37}, "doping_at_that_power_factor_per_cm3": {"300 K": 2e+20, "600 K": 4e+20, "900 K": 6e+20}, "seebeck_coefficient_at_that_power_factor_microvolt_per_K": {"300 K": 160, "600 K": 171, "900 K": 172}, "gap_of_these_bands_eV": 0.85}, "ground_state": {"method": "r²SCAN", "program": "dft", "energy_above_hull_meV_per_atom": 0, "magnetic_order": "none"}, "notes_on_the_results": {"notes": ["The undoped crystal's own electrons and holes change the coefficient by 10 μV/K or more up to 10¹⁹ per cm³ at 900 K, and the second set's often at heavier doping and lower temperature too. Those values hang on the gap, and on giving electrons and holes the same relaxation time. r²SCAN usually makes a gap too narrow. HSE06 gives these bands a gap of 1.41 eV.", "The bands have a gap of 0.85 eV, against a gap of 0.87 eV without spin–orbit coupling.", "Within 0.3 eV of their top, the valence bands have maxima at Γ (one valley) and at Γ (one valley, 0.26 eV lower).", "The sums count the calculated bands' states within 1.2 eV of the band edges, with BoltzTraP2's limit on the Fermi function's argument (fd._FD_XMAX) set to 60. For the second set, our script finds the mean squared velocity at each energy in bins of 0.005 meV, on up to eight randomly shifted k-meshes.", "BoltzTraP2 interpolated the bands from 1,773 k-points that symmetry leaves distinct, and misses further points near the edges by about 1 meV. The crystal's lattice planes lie up to 9.3 Å apart, so each k-point near a band edge was put on a line of 12 across the zone, at right angles to those planes. As a check, the sums were repeated with lines of half as many, and with a Fourier series that is smoother from one line to the next, each time with other random shifts. That changes the given tables of Seebeck coefficients and conductivities by 3% or less, with a coefficient's size taken as at least 86 μV/K and at most 500.", "The undoped values hang on the gap, and the coefficient above all on the assumption that electrons and holes have the same relaxation time. At 600 K they hold only for a perfect crystal, since a real one's defects can outnumber so few carriers. At 300 K so few carriers cross the gap that they aren't given.", "The values without an axis are for grains of all orientations side by side. In so low a symmetry the axes are the conductivity's principal ones, which are found anew at each doping and temperature. It can conduct under 5% as well along the third as it does at best, so the coefficient there is of little use, and a few carriers of the other sign can set it.", "The remaining notes are on the crystal's structure and ground state.", "At its size, the gap in r²SCAN is typically 20 to 40% too narrow, by our tests, and can be under half the real one."]}, "run_times": {"this_property": ["r²SCAN+SOC single point with band energies, 5 runs (20 atoms, 75 k-points): from 76 s (bands at 85 k-points) to 2.4 min (bands at 147 k-points) on 16 vCPUs (AMD EPYC), summing to 9.4 min.", "r²SCAN+SOC single point with band energies, 5 runs (20 atoms, 75 k-points): from 3.4 min (bands at 232 k-points) to 6.5 min (bands at 233 k-points) on 16 vCPUs (Intel Xeon), summing to 25 min.", "BoltzTraP2, band interpolation and Boltzmann transport, 3 runs (20 atoms, 18 bands): from 53 s to 78 s (both of those: 1,773 irreducible k-points) on 4 vCPUs (AMD EPYC), summing to 3.2 min.", "BoltzTraP2, band interpolation and search for valleys (20 atoms, 18 bands, 617 irreducible k-points): 6 s on 4 vCPUs (AMD EPYC).", "Together these used 9.3 vCPU-hours."]}}